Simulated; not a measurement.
{"formula": "Sr3GeO5", "space_group": "P4/ncc", "property": "point defect", "of": {"defect": "Sb on Ge's site"}, "method": {"name": "HSE06 supercell at one k-point, with the atoms held where r²SCAN left them after a search in PBEsol, and corrected for its size", "program": "VASP 6.6.1, with our DFT code for the band gap and the permittivities, and pydefect 0.10.1 for the correction"}, "notes": ["Charges from +1 to −1 were calculated, in a supercell of 72 atoms whose images lie 10.0 Å apart. There, at one mean-value k-point, away from Γ, VASP relaxed eleven defect structures with PBEsol, and then, with r²SCAN, the best at each charge that the defect held. A relaxation stops, often at its first step in the second functional, once it is predicted to gain under 4 meV more in the first or 8 meV in the second, and that gain is counted. One that runs out of steps may have up to 50 meV left. The size correction (after Kumagai and Oba) uses a static permittivity of 11.0 to 14.0 by axis.", "Only the nearest neighbours are listed, so longer bonds may be left out.", "The remaining notes are on the crystal's structure and ground state.", "The gap in r²SCAN is typically 20 to 30% too narrow, by our tests."], "caution": "Some of these results are doubtful; see the notes after them.", "values": {"host_band_gap_eV": 4.62, "stable_charges": [1, -1], "transition_levels": [{"charges": "+1/-1", "above_valence_band_eV": 2.55, "below_conduction_band_eV": 2.08}]}, "structure": {"origin_choice": 2, "cell": {"a": 7.073, "c": 11.117}, "sites": [["Sr", "4c", 0.25, 0.25, -0.0114], ["Sr", "8f", 0.0559, 0.9441, 0.25], ["Ge", "4b", 0.75, 0.25, 0], ["O", "4c", 0.25, 0.25, 0.2079], ["O", "16g", 0.163, 0.5755, 0.4023]], "relaxed_in": "r²SCAN", "starting_structure": "a calculated one from the Materials Project"}, "ground_state": {"method": "r²SCAN", "program": "our DFT code", "energy_above_hull_meV_per_atom": 6, "magnetic_order": "none"}, "notes_on_the_results": {"notes": ["VASP then ran HSE06 on three of the defect's structures and on the perfect cell, with the atoms held. Those are the states that were stable in r²SCAN or might become so, and the hybrid hasn't tested any other charge. The valence-band top is the perfect cell's highest level, moved by r²SCAN's step from its k-point to the true top, and the gap of 4.6 eV is HSE06's by our DFT code.", "As the Fermi level rises through the gap, the defect's charge goes from +1 to −1. (+1/−1) lies 2.55 eV above the valence-band top and 2.08 eV below the conduction-band bottom. It takes more than one electron at once (negative U), and there the charge 0 lies 0.20 eV higher.", "Counting from the valence-band top, the study from r²SCAN's energies, in the same gap, has (+1/−1) at 2.50 eV.", "At a charge of +1, it has 4 O at 1.87 Å, where Ge had 4 O at 1.76 Å. At a charge of −1, it has 4 O at 1.98 to 2.05 Å, where Ge had 4 O at 1.76 Å, and lies 0.5 Å off the site, and one O atom has moved 1.0 Å off its site.", "HSE06 often makes so wide a gap too narrow, by a few tenths of an eV or, in the widest, by over 2 eV, so levels may lie further from one edge or both than is given, and one just inside the true gap may be missed.", "The remaining notes are on the crystal's structure and ground state.", "The crystal's relaxation moved far from the starting structure."], "on_the_method": {"known_error": "Twenty donors' levels were 0.13 eV from measured ones on average, but the eight deeper than 0.1 eV were 0.3 off and the worst 1.2."}}, "run_times": {"this_property": ["Our DFT code, r²SCAN single point (36 atoms, 16 k-points): 11 s on 4 vCPUs (AMD EPYC).", "Our DFT code, HSE06 single point with band energies (36 atoms, 18 k-points, bands at 1 k-point): 2.1 min on 16 vCPUs (AMD EPYC).", "Our DFT code, r²SCAN single point with band energies (36 atoms, 32 k-points, bands at 4 k-points): 17 s on 4 vCPUs (AMD EPYC).", "Our DFT code, r²SCAN DFPT Γ-point phonons, permittivity and Born charges with their ground state (36 atoms, 16 k-points, further k-points of its own for the field's response): 82 s on 16 vCPUs (AMD EPYC).", "pydefect, finite-size charge corrections, 12 runs: 2 to 3 s each on 4 vCPUs, summing to 25 s.", "Its runs, timed or not, include those on the perfect crystal, and the semilocal search for the defect's structures."]}}